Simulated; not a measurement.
{"series": "on several surfaces: MoO₂Cl₂ binds at X–H and loses Cl as HCl", "what_changes": "the surface", "about": "These values are gathered from the members' own records, and the series may have further members that aren't given here. A pair of members is compared in the methods that have both. The methods disagree on it if two put it in opposite orders, each by more than any stated margin, and it's otherwise too close to tell if one is within that margin. Signs are counted likewise. A percentage is null where the mean size is within the margin. Agreement between methods doesn't show that they're right.", "quantities": [{"quantity": "the largest rise on the whole way from the reactants to the products, any desorption included, in eV", "methods_and_checks": ["Plane-wave PAW DFT on slabs in VASP 6.6.1, with no zero-point terms. A learned potential proposed the structures, r²SCAN+rVV10 converged them, and any other method is a single point on those. This sort of step missed our check against measurements. Against 4 measured apparent activation energies, of silanes with silica's OH and of water with Al–CH₃, with zero-point terms added, r²SCAN+rVV10 was off by 0.27 eV on average (31% of their mean size), and too low in 2. On the same structures the error was 0.26 eV (30%) in HSE06-D3(BJ), 0.28 eV (33%) in rev-vdW-DF2, 0.48 eV (56%) in RPBE. Of 5 differences over 0.3 eV between those cases, r²SCAN+rVV10 had the right sign in 3, and was off by 0.45 eV (55%) on average. One reference was measured in supercritical CO₂, and one is our slope through two measured rates. No barrier of a metal precursor, or on a nitride, was checked. As a rough test of energies, one molecule's ligand exchanges in r²SCAN+rVV10 released this share of a whole cycle's measured heat, which includes the film's condensation: 72% for Al₂O₃. These checks, and any counts of repeated searches, are from calculations in our DFT code, another code. On our DFT code's structures for 81 cases, VASP's barriers and energies differed from that code's by a mean 0.016 eV in r²SCAN+rVV10 (1.4% of their mean size), by 0.009 eV or less in HSE06-D3(BJ) and RPBE (under 1%), and by 0.031 eV in rev-vdW-DF2 (3%). In the 38 quickest of 64 cases that were repeated whole, r²SCAN+rVV10's values differed by a median 0.013 eV (1%). But three of those searches ended with another path or site, and had values up to fourfold, or 1.5 eV, apart. RPBE has no dispersion term, so can put a state that dispersion binds, as it does a large adsorbed molecule, far too high. The methods' agreement is therefore also counted without it."], "members": [{"member": "hydroxylated monoclinic HfO₂(-111), with 2.3 terminal OH, 2.3 bridging OH and 2.3 H₂O per nm²", "note": "Its own record lists a doubt.", "r²SCAN+rVV10": 1.05, "HSE06-D3(BJ)": 0.98, "rev-vdW-DF2": 0.83, "RPBE": 0.4}, {"member": "hydroxylated monoclinic ZrO₂(-111), with 2.3 terminal OH, 2.3 bridging OH and 2.3 H₂O per nm²", "note": "Its own record lists a doubt.", "r²SCAN+rVV10": 1.05, "HSE06-D3(BJ)": 0.99, "rev-vdW-DF2": 0.87, "RPBE": 0.54}, {"member": "hydroxylated wurtzite ZnO(10-10), with 3.0 terminal OH, 3.0 bridging OH and 3.0 H₂O per nm²", "note": "Its own record lists a doubt.", "r²SCAN+rVV10": 0.83, "HSE06-D3(BJ)": 0.79, "rev-vdW-DF2": 0.71, "RPBE": 0.71}], "agreement": {"margin": 0.03, "all methods but RPBE": {"on_each_member's_sign": {"agree": 3, "disagree": 0}, "on_each_pair's_order": {"agree": 2, "disagree": 0, "too_close_to_tell": 1}}, "all methods": {"on_each_member's_sign": {"agree": 3, "disagree": 0}, "on_each_pair's_order": {"agree": 0, "disagree": 2, "too_close_to_tell": 1}}, "HSE06-D3(BJ) against r²SCAN+rVV10": {"on_each_member's_sign": {"agree": 3, "disagree": 0}, "on_each_pair's_order": {"agree": 2, "disagree": 0, "too_close_to_tell": 1}, "mean_difference": -0.0567, "mean_absolute_difference_as_percent_of_the_mean_size": 5.8, "mean_absolute_difference_in_changes_between_members_as_percent_of_their_mean_size": 13.6}, "rev-vdW-DF2 against r²SCAN+rVV10": {"on_each_member's_sign": {"agree": 3, "disagree": 0}, "on_each_pair's_order": {"agree": 2, "disagree": 0, "too_close_to_tell": 1}, "mean_difference": -0.173, "mean_absolute_difference_as_percent_of_the_mean_size": 17.7, "mean_absolute_difference_in_changes_between_members_as_percent_of_their_mean_size": 45.5}, "RPBE against r²SCAN+rVV10": {"on_each_member's_sign": {"agree": 3, "disagree": 0}, "on_each_pair's_order": {"agree": 0, "disagree": 2, "too_close_to_tell": 1}, "mean_difference": -0.427, "mean_absolute_difference_as_percent_of_the_mean_size": 43.7, "mean_absolute_difference_in_changes_between_members_as_percent_of_their_mean_size": 240.9}}}, {"quantity": "the adsorption energy, in eV", "methods_and_checks": ["Plane-wave PAW DFT on slabs in VASP 6.6.1, with no zero-point terms. A learned potential proposed the structures, r²SCAN+rVV10 converged them, and any other method is a single point on those. This sort of step missed our check against measurements. Against 4 measured apparent activation energies, of silanes with silica's OH and of water with Al–CH₃, with zero-point terms added, r²SCAN+rVV10 was off by 0.27 eV on average (31% of their mean size), and too low in 2. On the same structures the error was 0.26 eV (30%) in HSE06-D3(BJ), 0.28 eV (33%) in rev-vdW-DF2, 0.48 eV (56%) in RPBE. Of 5 differences over 0.3 eV between those cases, r²SCAN+rVV10 had the right sign in 3, and was off by 0.45 eV (55%) on average. One reference was measured in supercritical CO₂, and one is our slope through two measured rates. No barrier of a metal precursor, or on a nitride, was checked. As a rough test of energies, one molecule's ligand exchanges in r²SCAN+rVV10 released this share of a whole cycle's measured heat, which includes the film's condensation: 72% for Al₂O₃. These checks, and any counts of repeated searches, are from calculations in our DFT code, another code. On our DFT code's structures for 81 cases, VASP's barriers and energies differed from that code's by a mean 0.016 eV in r²SCAN+rVV10 (1.4% of their mean size), by 0.009 eV or less in HSE06-D3(BJ) and RPBE (under 1%), and by 0.031 eV in rev-vdW-DF2 (3%). In the 38 quickest of 64 cases that were repeated whole, r²SCAN+rVV10's values differed by a median 0.013 eV (1%). But three of those searches ended with another path or site, and had values up to fourfold, or 1.5 eV, apart. RPBE has no dispersion term, so can put a state that dispersion binds, as it does a large adsorbed molecule, far too high. The methods' agreement is therefore also counted without it."], "members": [{"member": "hydroxylated monoclinic HfO₂(-111), with 2.3 terminal OH, 2.3 bridging OH and 2.3 H₂O per nm²", "note": "Its own record lists a doubt. In its adsorbed state a bond of the surface's own has already changed.", "r²SCAN+rVV10": -2.32, "HSE06-D3(BJ)": -2.26, "rev-vdW-DF2": -1.87, "RPBE": -0.07}, {"member": "hydroxylated monoclinic ZrO₂(-111), with 2.3 terminal OH, 2.3 bridging OH and 2.3 H₂O per nm²", "note": "Its own record lists a doubt. In its adsorbed state a bond of the surface's own has already changed.", "r²SCAN+rVV10": -2.31, "HSE06-D3(BJ)": -2.29, "rev-vdW-DF2": -1.89, "RPBE": -0.08}, {"member": "hydroxylated wurtzite ZnO(10-10), with 3.0 terminal OH, 3.0 bridging OH and 3.0 H₂O per nm²", "note": "Its own record lists a doubt. In its adsorbed state a bond of the surface's own has already changed.", "r²SCAN+rVV10": -1.34, "HSE06-D3(BJ)": -1.43, "rev-vdW-DF2": -1.05, "RPBE": 0.05}], "agreement": {"margin": 0.03, "all methods but RPBE": {"on_each_member's_sign": {"agree": 3, "disagree": 0}, "on_each_pair's_order": {"agree": 2, "disagree": 0, "too_close_to_tell": 1}}, "all methods": {"on_each_member's_sign": {"agree": 2, "disagree": 1}, "on_each_pair's_order": {"agree": 2, "disagree": 0, "too_close_to_tell": 1}}, "HSE06-D3(BJ) against r²SCAN+rVV10": {"on_each_member's_sign": {"agree": 3, "disagree": 0}, "on_each_pair's_order": {"agree": 2, "disagree": 0, "too_close_to_tell": 1}, "mean_difference": -0.00333, "mean_absolute_difference_as_percent_of_the_mean_size": 2.8, "mean_absolute_difference_in_changes_between_members_as_percent_of_their_mean_size": 15.3}, "rev-vdW-DF2 against r²SCAN+rVV10": {"on_each_member's_sign": {"agree": 3, "disagree": 0}, "on_each_pair's_order": {"agree": 2, "disagree": 0, "too_close_to_tell": 1}, "mean_difference": 0.387, "mean_absolute_difference_as_percent_of_the_mean_size": 19.4, "mean_absolute_difference_in_changes_between_members_as_percent_of_their_mean_size": 16.3}, "RPBE against r²SCAN+rVV10": {"on_each_member's_sign": {"agree": 2, "disagree": 1}, "on_each_pair's_order": {"agree": 2, "disagree": 0, "too_close_to_tell": 1}, "mean_difference": 1.96, "mean_absolute_difference_as_percent_of_the_mean_size": 98.3, "mean_absolute_difference_in_changes_between_members_as_percent_of_their_mean_size": 87.8}}}, {"quantity": "the reaction energy, in eV", "methods_and_checks": ["Plane-wave PAW DFT on slabs in VASP 6.6.1, with no zero-point terms. A learned potential proposed the structures, r²SCAN+rVV10 converged them, and any other method is a single point on those. This sort of step missed our check against measurements. Against 4 measured apparent activation energies, of silanes with silica's OH and of water with Al–CH₃, with zero-point terms added, r²SCAN+rVV10 was off by 0.27 eV on average (31% of their mean size), and too low in 2. On the same structures the error was 0.26 eV (30%) in HSE06-D3(BJ), 0.28 eV (33%) in rev-vdW-DF2, 0.48 eV (56%) in RPBE. Of 5 differences over 0.3 eV between those cases, r²SCAN+rVV10 had the right sign in 3, and was off by 0.45 eV (55%) on average. One reference was measured in supercritical CO₂, and one is our slope through two measured rates. No barrier of a metal precursor, or on a nitride, was checked. As a rough test of energies, one molecule's ligand exchanges in r²SCAN+rVV10 released this share of a whole cycle's measured heat, which includes the film's condensation: 72% for Al₂O₃. These checks, and any counts of repeated searches, are from calculations in our DFT code, another code. On our DFT code's structures for 81 cases, VASP's barriers and energies differed from that code's by a mean 0.016 eV in r²SCAN+rVV10 (1.4% of their mean size), by 0.009 eV or less in HSE06-D3(BJ) and RPBE (under 1%), and by 0.031 eV in rev-vdW-DF2 (3%). In the 38 quickest of 64 cases that were repeated whole, r²SCAN+rVV10's values differed by a median 0.013 eV (1%). But three of those searches ended with another path or site, and had values up to fourfold, or 1.5 eV, apart. RPBE has no dispersion term, so can put a state that dispersion binds, as it does a large adsorbed molecule, far too high. The methods' agreement is therefore also counted without it."], "members": [{"member": "hydroxylated monoclinic HfO₂(-111), with 2.3 terminal OH, 2.3 bridging OH and 2.3 H₂O per nm²", "note": "Its own record lists a doubt.", "r²SCAN+rVV10": -1.38, "HSE06-D3(BJ)": -1.51, "rev-vdW-DF2": -1.11, "RPBE": -0.12}, {"member": "hydroxylated monoclinic ZrO₂(-111), with 2.3 terminal OH, 2.3 bridging OH and 2.3 H₂O per nm²", "note": "Its own record lists a doubt.", "r²SCAN+rVV10": -1.33, "HSE06-D3(BJ)": -1.5, "rev-vdW-DF2": -1.09, "RPBE": -0.1}, {"member": "hydroxylated wurtzite ZnO(10-10), with 3.0 terminal OH, 3.0 bridging OH and 3.0 H₂O per nm²", "note": "Its own record lists a doubt.", "r²SCAN+rVV10": -0.68, "HSE06-D3(BJ)": -0.85, "rev-vdW-DF2": -0.56, "RPBE": -0.15}], "agreement": {"margin": 0.03, "all methods but RPBE": {"on_each_member's_sign": {"agree": 3, "disagree": 0}, "on_each_pair's_order": {"agree": 2, "disagree": 0, "too_close_to_tell": 1}}, "all methods": {"on_each_member's_sign": {"agree": 3, "disagree": 0}, "on_each_pair's_order": {"agree": 0, "disagree": 1, "too_close_to_tell": 2}}, "HSE06-D3(BJ) against r²SCAN+rVV10": {"on_each_member's_sign": {"agree": 3, "disagree": 0}, "on_each_pair's_order": {"agree": 2, "disagree": 0, "too_close_to_tell": 1}, "mean_difference": -0.157, "mean_absolute_difference_as_percent_of_the_mean_size": 13.9, "mean_absolute_difference_in_changes_between_members_as_percent_of_their_mean_size": 5.7}, "rev-vdW-DF2 against r²SCAN+rVV10": {"on_each_member's_sign": {"agree": 3, "disagree": 0}, "on_each_pair's_order": {"agree": 2, "disagree": 0, "too_close_to_tell": 1}, "mean_difference": 0.21, "mean_absolute_difference_as_percent_of_the_mean_size": 18.6, "mean_absolute_difference_in_changes_between_members_as_percent_of_their_mean_size": 21.4}, "RPBE against r²SCAN+rVV10": {"on_each_member's_sign": {"agree": 3, "disagree": 0}, "on_each_pair's_order": {"agree": 0, "disagree": 1, "too_close_to_tell": 2}, "mean_difference": 1.01, "mean_absolute_difference_as_percent_of_the_mean_size": 89.1, "mean_absolute_difference_in_changes_between_members_as_percent_of_their_mean_size": 104.3}}}]}